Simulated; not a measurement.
{"formula": "LuFeC2", "space_group": "Amm2", "property": "magnetic moments under pressure", "method": {"name": "r²SCAN, from cells of slightly less and more volume with the shape and atoms relaxed, at 0 K", "program": "dft", "known_error": "In our tests of r²SCAN on three strongly magnetic metals, the net moment's fall with pressure was within 12% of the measured one in two of them, but three times too small in YFe₂, and in 29 crystals whose d ln m/d ln V was 1 or more, another meta-GGA found no magnetic order in half, and typically differed by a factor of two in the rest."}, "notes": ["The remaining notes are on the crystal's structure and ground state.", "r²SCAN puts the magnetic metals Cr, Fe and Co too low in energy beside many of their compounds, so one that has been made can seem unstable, most of all where that element is among its competing phases.", "r²SCAN can give a metal moments that are too large, or that the real one lacks, and can choose the wrong order."], "caution": "Some of these results are doubtful; see the notes after them.", "values": {"log_moment_slope_with_log_volume": 1.39, "hydrostatic_bulk_modulus_GPa": 155}, "structure": {"cell": {"a": 3.462, "b": 4.506, "c": 5.921}, "sites": [["Lu", "2a", 0, 0, 0], ["Fe", "2b", 0.5, 0, 0.3989], ["C", "4e", 0.5, 0.1562, 0.7081]], "relaxed_in": "r²SCAN", "starting_structure": "a calculated one from the Materials Project"}, "ground_state": {"method": "r²SCAN", "program": "dft", "energy_above_hull_meV_per_atom": 48, "magnetic_order": "ferromagnetic", "kind_of_order_is_decided_in_this_method": false}, "notes_on_the_results": {"notes": ["With 2% less and more volume (steps of 0.02 in ln V), and the shape and atoms relaxed, in the same magnetic order, the pressure changes by +3.23 and −2.97 GPa, which is a bulk modulus of 155 GPa. Each 1% of volume changes a by 0.62%, b by 0.18% and c by 0.20%.", "The integral of the spin density's size, which is 0.54 μB per atom, changes by −2.80% when squeezed and by +2.74% when stretched, so d ln m/d ln V is 1.39. The net moment changes by −0.042 and +0.040 μB per formula unit.", "Its elastic constants didn't settle whether the structure is mechanically stable, and these results are for it with its symmetry kept.", "The remaining notes are on the crystal's structure and ground state.", "The magnetic order is undecided, since the lowest states are too close to rank with confidence."]}, "run_times": {"this_property": ["r²SCAN relaxation in a fixed cell, 6 runs (4 atoms, 4,500 k-points, spin-polarised): from 31 s (2 steps) to 59 s (3 steps) on 16 vCPUs (AMD EPYC), summing to 4.6 min."]}}